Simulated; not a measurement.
{"material": "amorphous SiO₂/largely crystalline HfO₂ with an oxide layer of 50% U and 50% Zr", "family": "dipole layers between amorphous silica and largely crystalline hafnia", "design": {"dopant": "U", "codopant": "Zr", "share": 50}, "added_cations_1e14_per_cm2": {"U": 3.63, "Zr": 3.63}, "method": "Learned potentials made this structure. NEP89 quenched the two films, and PET-MAD relaxed them, and then, with every mass set to 25 u, melted the middle of the stack at 5000 K, held it at 3200 K for 4.5 ps, cooled it to 1400 K in 9 ps and then to 100 K, and relaxed it. r²SCAN at 500 eV (PAW, Γ point, dipole correction) then relaxed it for up to 12 steps, towards 0.12 eV/Å. Atoms tagged 0 stayed where the potentials put them, and those tagged 2 moved as one body. The undoped stacks' and crystalline oxides' values were calculated beforehand in the DFT code, with the same PAW files. A threshold shift is the vacuum step of a blank, which is the same stack with a layer of HfO₂, less this stack's.", "check_against_measurements": "This method missed its check: for six elements, differences between mean shifts were 0.32 V off, where 0.25 was allowed and predicting no change gives 0.44. That supports a large change's direction, and not its size. The other quantities are unchecked. No measured shift was compared for U. No measured shift was compared for Zr.", "limits": "There is no silicon channel, gate metal or fixed charge, and the layer was put at the interface by hand. The potentials have no explicit long-range electrostatics. PET-MAD's energies favour large dipoles more than r²SCAN's do, so it probably exaggerates differences between layers. The slab's free faces can set its gap. The melt's height is fixed by an assumed volume for each oxide, which the added thickness mostly repeats.", "note": "This is one small glass. Its step scatters from glass to glass by 0.6 to 1.2 V, depending on the layer, so only the mean of many is a prediction. A state's shares are as the DFT code divides it among the atoms, and another division would give other shares.", "zero_of_the_shifts": "The blank only adds HfO₂ to HfO₂, which should shift nothing, yet its vacuum step lies 0.26 ± 0.05 V from that of the stack with no layer, for an unknown cause. So the zero of these shifts is unsure by about that much, and those from the blank were mostly more negative than the measured ones. This layer's mean shift is negative from the blank and positive from the stack with no layer, so the calculation doesn't show which way it moves a threshold.", "threshold_shift_of_all_cells_V": {"mean": -0.184, "standard_error": 0.067, "cells": 123, "mean_from_the_stack_with_no_layer": 0.084}, "r2SCAN": {"vacuum_step_hafnia_less_silica_eV": -1.151, "slab_gap_eV": 1.599, "highest_filled_state_shares": {"O": 0.84, "Si": 0.0, "Hf": 0.03, "Zr": 0.0, "U": 0.13}, "lowest_empty_state_shares": {"O": 0.1, "Si": 0.0, "Hf": 0.0, "Zr": 0.0, "U": 0.89}, "threshold_shift_V": 0.124, "largest_force_left_eV_per_angstrom": 0.065, "dopants": {"U": {"effective_coordination_number": 4.58, "oxygen_bond_angstrom": 2.013, "share_of_its_oxygens_on_Si": 0.33, "share_of_its_oxygens_on_Hf": 0.28}, "Zr": {"effective_coordination_number": 5.45, "oxygen_bond_angstrom": 2.087, "share_of_its_oxygens_on_Si": 0.0, "share_of_its_oxygens_on_Hf": 0.68}}, "Si_O_Si_bridges": 45, "oxygens_on_one_Si": 6, "O_O_bonds": 0}, "structure_from_the_learned_potentials": {"cell_angstrom": [10.5, 10.5, 30.0], "elements": "O Si O Si O O O O O O Si O Si O O O O Si O Si O O O Si O O Si O O O O Si Si Si O O Si O Si O O O O O O O Si Si Si O Si O Si Si O Si O O O O Si O Si Si O O O O O O Si O O Hf O O O O O O O Hf O O Hf O O Hf Hf Hf Hf O O O O O Hf O O O O O Hf O Hf Hf Hf O Hf O Hf Hf O O O Hf O Hf Hf O O O O Hf O O O O O O Hf O O Hf O O Hf O O Hf Hf O O O Zr U O O O U O O Zr O U O Zr O O O O O O U O O O O O O Zr O", "tags": "1000110001011011010110111001100111110001110011100010011110000100000001001121121222111222111222112121122121211221121121122122122221122211211222111111111111111111111111111111", "positions_angstrom": [[1.513, 3.386, 10.056], [8.499, 0.38, 6.47], [6.005, 5.307, 8.062], [9.253, 5.872, 7.005], [7.235, 1.859, 12.116], [6.831, 3.663, 10.064], [2.183, 1.842, 8.251], [8.112, 10.235, 7.913], [0.698, 2.908, 6.331], [6.107, 8.986, 9.232], [9.8, 2.844, 7.178], [10.097, 8.694, 10.003], [1.014, 1.959, 9.372], [5.594, 0.103, 7.444], [1.206, 7.27, 14.033], [9.012, 0.071, 11.43], [1.512, 9.627, 7.92], [6.351, 8.349, 10.687], [10.091, 1.973, 8.514], [9.179, 7.342, 9.846], [4.228, 3.952, 9.591], [7.318, 10.379, 5.458], [6.895, 0.886, 9.842], [2.915, 4.126, 10.516], [6.573, 9.621, 11.722], [7.854, 5.862, 6.173], [1.434, 7.113, 6.156], [9.786, 6.161, 10.758], [2.86, 8.262, 9.855], [1.994, 0.681, 5.89], [9.397, 4.352, 7.544], [1.887, 8.565, 13.221], [10.451, 9.943, 11.011], [1.224, 5.566, 13.936], [5.87, 9.154, 14.751], [5.113, 7.342, 10.981], [5.011, 2.874, 6.255], [5.503, 6.865, 5.955], [4.252, 7.87, 5.963], [7.726, 7.53, 10.547], [4.674, 1.393, 13.273], [0.842, 0.683, 10.379], [9.069, 6.907, 8.269], [4.816, 9.271, 5.247], [8.391, 1.824, 16.627], [2.862, 5.746, 10.735], [7.094, 3.436, 11.675], [2.5, 8.381, 8.311], [2.096, 2.129, 6.646], [8.59, 2.023, 6.448], [3.487, 7.233, 10.949], [5.71, 4.23, 5.674], [5.738, 3.947, 8.939], [9.478, 5.391, 12.159], [8.558, 4.09, 11.902], [7.441, 0.472, 11.33], [3.169, 3.348, 11.945], [1.685, 7.072, 7.775], [0.053, 6.23, 6.037], [9.991, 10.393, 6.164], [1.025, 9.971, 6.39], [5.848, 4.058, 12.473], [6.66, 10.376, 8.626], [6.28, 5.552, 6.461], [3.852, 8.416, 7.43], [5.303, 1.534, 5.373], [3.381, 3.003, 6.221], [5.571, 2.79, 7.8], [1.128, 8.597, 5.561], [2.706, 4.963, 14.12], [5.718, 0.02, 5.821], [2.946, 6.941, 5.47], [7.739, 3.924, 14.898], [9.786, 7.001, 20.69], [6.326, 9.356, 22.933], [4.6, 2.786, 20.621], [1.107, 8.038, 20.874], [6.323, 4.11, 22.934], [1.102, 5.503, 17.578], [8.076, 3.783, 24.745], [8.076, 9.035, 24.746], [4.574, 5.224, 23.228], [4.642, 8.066, 20.704], [9.709, 5.682, 19.243], [4.564, 9.532, 19.233], [9.824, 9.358, 22.93], [1.082, 1.341, 24.693], [8.074, 10.472, 23.22], [0.978, 4.464, 19.364], [1.078, 9.463, 19.358], [9.844, 1.802, 20.657], [9.828, 1.383, 22.739], [4.576, 1.341, 24.692], [2.822, 4.111, 22.935], [6.229, 5.426, 19.142], [4.704, 9.64, 17.076], [4.576, 10.471, 23.221], [4.46, 0.252, 21.017], [1.073, 3.781, 24.753], [2.778, 8.392, 19.053], [8.004, 5.521, 21.107], [6.325, 6.634, 22.743], [2.824, 7.887, 24.325], [6.671, 2.874, 18.82], [2.824, 2.634, 24.32], [2.778, 1.701, 20.657], [9.825, 2.637, 24.321], [9.866, 3.186, 19.121], [4.552, 4.243, 19.22], [1.07, 9.034, 24.747], [1.075, 5.222, 23.227], [8.119, 4.319, 19.38], [4.607, 5.527, 21.149], [2.827, 1.388, 22.733], [5.909, 1.194, 15.737], [2.886, 6.941, 20.636], [4.57, 3.781, 24.748], [6.269, 6.81, 20.606], [6.508, 8.647, 16.666], [9.828, 4.106, 22.934], [8.068, 1.344, 24.69], [1.076, 5.553, 21.07], [1.081, 6.594, 24.697], [1.074, 10.474, 23.22], [8.124, 0.286, 21.048], [2.829, 6.637, 22.74], [2.823, 9.362, 22.938], [9.824, 6.633, 22.743], [8.077, 6.593, 24.698], [2.907, 0.507, 18.888], [6.379, 1.665, 20.572], [6.323, 1.384, 22.734], [4.576, 9.031, 24.746], [6.326, 7.885, 24.325], [9.81, 0.471, 19.045], [1.131, 0.276, 20.981], [9.825, 7.89, 24.322], [6.317, 8.219, 18.736], [7.945, 8.036, 20.806], [6.323, 2.636, 24.318], [8.077, 5.223, 23.225], [4.575, 6.591, 24.702], [9.654, 7.271, 16.431], [8.073, 2.829, 20.902], [9.874, 0.651, 17.045], [4.174, 3.388, 13.678], [2.536, 3.082, 19.006], [9.836, 8.42, 19.195], [8.004, 4.577, 17.279], [4.505, 0.063, 14.903], [0.51, 5.004, 12.601], [8.812, 6.204, 13.41], [6.716, 2.9, 16.636], [2.65, 9.561, 14.235], [8.524, 5.572, 15.473], [5.217, 3.808, 15.152], [2.848, 1.92, 17.354], [4.55, 3.164, 17.481], [6.99, 6.857, 15.94], [0.934, 1.873, 16.925], [8.142, 9.622, 17.217], [6.298, 0.229, 19.192], [3.286, 1.673, 15.373], [1.07, 7.251, 16.619], [0.772, 9.328, 12.291], [3.011, 7.822, 12.349], [1.078, 2.834, 20.972], [0.774, 9.476, 17.232], [0.228, 5.248, 15.175], [2.996, 5.54, 19.223], [8.041, 9.501, 19.375], [2.843, 7.345, 16.41]]}, "structure_after_r2SCAN": {"cell_angstrom": [10.5, 10.5, 30.0], "elements": "O Si O Si O O O O O O Si O Si O O O O Si O Si O O O Si O O Si O O O O Si Si Si O O Si O Si O O O O O O O Si Si Si O Si O Si Si O Si O O O O Si O Si Si O O O O O O Si O O Hf O O O O O O O Hf O O Hf O O Hf Hf Hf Hf O O O O O Hf O O O O O Hf O Hf Hf Hf O Hf O Hf Hf O O O Hf O Hf Hf O O O O Hf O O O O O O Hf O O Hf O O Hf O O Hf Hf O O O Zr U O O O U O O Zr O U O Zr O O O O O O U O O O O O O Zr O", "tags": "1000110001011011010110111001100111110001110011100010011110000100000001001121121222111222111222112121122121211221121121122122122221122211211222111111111111111111111111111111", "positions_angstrom": [[1.518, 3.427, 10.031], [8.499, 0.38, 6.47], [6.005, 5.307, 8.062], [9.253, 5.872, 7.005], [7.226, 1.906, 12.112], [6.821, 3.69, 10.081], [2.183, 1.842, 8.251], [8.112, 10.235, 7.913], [0.698, 2.908, 6.331], [6.095, 9.003, 9.249], [9.8, 2.844, 7.178], [10.08, 8.734, 9.987], [1.016, 1.986, 9.366], [5.594, 0.103, 7.444], [1.182, 7.41, 14.047], [9.018, 0.139, 11.421], [1.512, 9.627, 7.92], [6.358, 8.382, 10.706], [10.091, 1.973, 8.514], [9.179, 7.368, 9.842], [4.229, 3.972, 9.603], [7.318, 10.379, 5.458], [6.89, 0.908, 9.83], [2.913, 4.168, 10.515], [6.599, 9.657, 11.729], [7.854, 5.862, 6.173], [1.434, 7.113, 6.156], [9.787, 6.211, 10.789], [2.865, 8.275, 9.856], [1.994, 0.681, 5.89], [9.397, 4.352, 7.544], [1.885, 8.679, 13.216], [10.44, 9.988, 10.986], [1.138, 5.707, 14.022], [5.748, 9.539, 14.885], [5.118, 7.385, 11.031], [5.011, 2.874, 6.255], [5.503, 6.865, 5.955], [4.252, 7.87, 5.963], [7.724, 7.552, 10.538], [4.639, 1.558, 13.442], [0.853, 0.712, 10.37], [9.069, 6.907, 8.269], [4.816, 9.271, 5.247], [8.17, 2.197, 16.657], [2.884, 5.786, 10.778], [7.07, 3.485, 11.694], [2.5, 8.381, 8.311], [2.096, 2.129, 6.646], [8.59, 2.023, 6.448], [3.492, 7.284, 10.98], [5.71, 4.23, 5.674], [5.738, 3.947, 8.939], [9.422, 5.495, 12.208], [8.498, 4.193, 11.96], [7.44, 0.519, 11.321], [3.121, 3.415, 11.965], [1.685, 7.072, 7.775], [0.053, 6.23, 6.037], [9.991, 10.393, 6.164], [1.025, 9.971, 6.39], [5.807, 4.093, 12.496], [6.66, 10.376, 8.626], [6.28, 5.552, 6.461], [3.852, 8.416, 7.43], [5.303, 1.534, 5.373], [3.381, 3.003, 6.221], [5.571, 2.79, 7.8], [1.128, 8.597, 5.561], [2.615, 5.078, 14.174], [5.718, 0.02, 5.821], [2.946, 6.941, 5.47], [7.64, 4.29, 14.957], [9.541, 7.511, 20.769], [6.081, 9.928, 23.008], [4.37, 3.313, 20.646], [0.865, 8.572, 20.964], [6.079, 4.681, 23.009], [0.836, 6.107, 17.703], [7.832, 4.355, 24.82], [7.831, 9.607, 24.821], [4.329, 5.796, 23.303], [4.423, 8.598, 20.792], [9.454, 6.167, 19.334], [4.338, 10.021, 19.322], [9.58, 9.929, 23.005], [0.838, 1.913, 24.768], [7.83, 11.044, 23.295], [0.726, 4.982, 19.468], [0.835, 9.944, 19.444], [9.611, 2.316, 20.714], [9.583, 1.955, 22.814], [4.332, 1.913, 24.767], [2.577, 4.682, 23.01], [6.003, 5.901, 19.207], [4.505, 9.917, 17.142], [4.331, 11.043, 23.296], [4.216, 0.792, 21.084], [0.828, 4.353, 24.828], [2.554, 8.907, 19.154], [7.756, 6.053, 21.173], [6.08, 7.206, 22.818], [2.58, 8.459, 24.399], [6.474, 3.314, 18.86], [2.58, 3.206, 24.395], [2.545, 2.231, 20.717], [9.58, 3.209, 24.396], [9.634, 3.675, 19.181], [4.29, 4.784, 19.273], [0.826, 9.606, 24.822], [0.83, 5.794, 23.302], [7.88, 4.813, 19.459], [4.368, 6.07, 21.206], [2.583, 1.959, 22.808], [5.62, 1.544, 16.055], [2.65, 7.471, 20.72], [4.326, 4.353, 24.823], [6.044, 7.319, 20.681], [6.372, 8.945, 16.79], [9.583, 4.678, 23.009], [7.823, 1.916, 24.765], [0.826, 6.097, 21.148], [0.836, 7.166, 24.772], [0.829, 11.045, 23.294], [7.895, 0.827, 21.103], [2.585, 7.209, 22.815], [2.579, 9.934, 23.013], [9.58, 7.205, 22.818], [7.832, 7.165, 24.773], [2.748, 1.035, 18.908], [6.143, 2.168, 20.634], [6.078, 1.956, 22.809], [4.331, 9.603, 24.821], [6.081, 8.457, 24.4], [9.584, 0.953, 19.087], [0.902, 0.821, 21.014], [9.58, 8.461, 24.397], [6.126, 8.662, 18.846], [7.706, 8.572, 20.918], [6.078, 3.208, 24.393], [7.832, 5.795, 23.3], [4.33, 7.162, 24.777], [9.503, 7.671, 16.25], [7.829, 3.358, 20.974], [9.66, 1.045, 17.082], [4.107, 3.561, 13.695], [2.269, 3.59, 19.053], [9.592, 8.913, 19.288], [7.817, 5.003, 17.323], [4.319, 0.341, 15.119], [0.425, 5.088, 12.715], [8.753, 6.37, 13.42], [6.525, 3.295, 16.741], [2.555, 9.691, 14.271], [8.431, 5.908, 15.52], [5.126, 4.082, 15.154], [2.619, 2.455, 17.41], [4.309, 3.706, 17.534], [6.881, 7.208, 15.981], [0.72, 2.262, 16.944], [7.943, 10.0, 17.3], [6.061, 0.703, 19.262], [3.094, 2.0, 15.408], [0.937, 7.708, 16.544], [0.759, 9.391, 12.269], [3.01, 7.908, 12.368], [0.842, 3.374, 21.044], [0.579, 9.862, 17.296], [0.16, 5.496, 15.298], [2.73, 6.048, 19.317], [7.814, 9.994, 19.472], [2.721, 7.678, 16.53]]}, "run_times": ["melt and quench of 2 cells with the learned potential PET-MAD, 64 runs (172 atoms): 4,223 to 6,069 s each on 4 vCPUs (AMD EPYC).", "r²SCAN relaxation, 127 runs (172 atoms): 439 to 5,403 s each on 16 vCPUs (AMD EPYC, Intel Xeon).", "HSE06 single point, 4 runs (172 atoms): 706 to 1,193 s each on 16 vCPUs (AMD EPYC, Intel Xeon)."]}